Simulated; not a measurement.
{"formula": "Mg6Sb2PN", "space_group": "Fm-3m", "property": "dielectric response", "method": {"name": "r²SCAN perturbation theory, at 0 K", "program": "dft", "known_error": "In our tests against measurements, in r²SCAN, electronic permittivities of main-group and closed-shell compounds were typically 4% too high (65 crystals)."}, "notes": ["In our tests on crystals that have gaps under 1.5 eV and no Pb or Bi, the electronic permittivity was up to 40% off.", "The indices and the reflectance, at normal incidence, hold well below the gap and above the vibrations, and the polarisability is by Clausius and Mossotti's relation.", "Tensors have x along a and y in the plane of a and b, and a Born tensor is that of the atom at its site's listed position, with a row for each direction of the field.", "The listed frequencies are harmonic, at Γ and transverse, with each degenerate set given once, and a negative one is imaginary. Stability away from Γ wasn't calculated.", "The values leave out spin–orbit coupling.", "The remaining notes are on the crystal's structure and ground state.", "With spin–orbit coupling a gap in r²SCAN is usually too narrow, so it needn't be nearer the real one than the gap without."], "caution": "Some of these results are doubtful; see the notes after them.", "values": {"static_permittivity": null, "electronic_permittivity": 12.2, "ionic_permittivity": null, "refractive_index": 3.5, "principal_refractive_indices": [3.497, 3.497, 3.497], "birefringence": 0.0, "reflectance_below_the_gap": 0.308, "electronic_polarisability_Å3_per_formula_unit": 36.4, "static_permittivity_tensor": null, "electronic_permittivity_tensor": [[12.2, 0, 0], [0, 12.2, 0], [0, 0, 12.2]], "born_charges_e": [{"site": "Mg", "mean": 2.55, "tensor": [[1.93, 0, 0], [0, 2.85, 0], [0, 0, 2.85]]}, {"site": "Sb", "mean": -3.91}, {"site": "P", "mean": -3.12}, {"site": "N", "mean": -4.35}], "infrared_active_frequencies_cm-1": [102, 193, 396, 514], "permittivity_that_each_adds": null, "other_optical_frequencies_cm-1": [-81, 103, 107, 193, 328, 440], "highest_polar_longitudinal_frequency_cm-1": 554}, "structure": {"cell": {"a": 9.176}, "sites": [["Mg", "24e", 0.2693, 0, 0], ["Sb", "8c", 0.25, 0.25, 0.25], ["P", "4a", 0, 0, 0], ["N", "4b", 0.5, 0.5, 0.5]], "relaxed_in": "r²SCAN", "starting_structure": "a calculated one from the Alexandria database"}, "ground_state": {"method": "r²SCAN", "program": "dft", "energy_above_hull_meV_per_atom": 65, "magnetic_order": "none"}, "notes_on_the_results": {"notes": ["The least direct gap is only 1.10 eV in r²SCAN, whose gaps are usually too narrow, so the electronic permittivity and the figures that grow with it may be too large. In our tests r²SCAN's ε∞ was 7% above measurement in GaAs, but 29% in Cu₂O, whose band edge has d states.", "The static permittivity is too unsure to count as a result. A vibration at Γ is imaginary, at 81i cm⁻¹, so in r²SCAN the crystal would distort, unless zero-point motion or heat holds it. The ions' response holds only at a minimum. Moving the atoms along the vibration at 81i cm⁻¹ would lower the space group to I4/m, R-3 or C2/m, or further, depending on how its components are combined. As calculated, the static permittivity would be 48.0.", "The lowest optical vibration's kinetic energy is 100% Mg, and the highest one's 71% N and 27% Mg.", "The structure's symmetry forbids piezoelectricity.", "The remaining notes are on the crystal's structure and ground state.", "Without spin–orbit coupling, a narrow gap in r²SCAN of a compound of Sb, Te, Hg or Tl can be too wide as well as too narrow."]}, "run_times": {"this_property": ["r²SCAN DFPT Γ-point phonons, permittivity and Born charges with their ground state (10 atoms, 5×5×5 k-mesh, 7×7×7 k-mesh for the density and further k-points of its own for the field's response): 41 s on 16 vCPUs (AMD EPYC)."]}}